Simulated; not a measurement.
{"film": "Ru", "face": "Ru(10-15)", "precursor": "Ru(dmbd)(CO)3", "co_reactants": ["H2"], "abbreviations": {"dmbd": "2,3-dimethylbutadiene, C6H10"}, "about": "A calculated cycle of thermal atomic layer deposition (ALD), in growth on one face of the film itself, so it says nothing of nucleation on another material. Its values are calculated, and use a measurement only where they say so. The precursor and the process may never have been tried, and volatility wasn't calculated. * marks an adsorbed species, (g) a gas and (s) a solid. Formulas show which atoms are joined, and no multiple bonds.", "caveat": "In rev-vdW-DF2's tests of this slab with Cl, CO and an adatom, a finer k-mesh than the energies' moved an energy of adsorption by up to 0.01 eV (0.6%), a wider cell (where the site was the same) by 0.01 eV (0.6%), and more held layers by 0.13 eV (7.0%), where the percentages are of those energies' mean size.", "series": ["Thermal ALD on Ru(10-15) with H2, in which the metal's precursor changes", "Thermal ALD on Ru(10-15) from Ru(dmbd)(CO)3, in which the co-reactant changes", "Thermal ALD from Ru(dmbd)(CO)3 and H2, in which the film or its face changes"], "conditions": "Ru(dmbd)(CO)3 at 10 Pa for 2 s, then H2 at 100 Pa for 10 s, each followed by 5 s in vacuum.", "method": {"slab": "The slab was cut from the crystal at rev-vdW-DF2's lattice (a = 2.711, c = 4.276 Å), and is 7.2 Å thick, with its lowest 50% of atoms held. It has narrow (0001) terraces, between steps of both close-packed sorts.", "dft": "Plane-wave PAW DFT in our DFT code. Each adsorbed fragment and each step was calculated alone on a slab about 11 to 14 Å wide. Learned potentials proposed poses and paths, and rev-vdW-DF2 gave the structures and the adsorbates' harmonic vibrations. r²SCAN+rVV10, optB88-vdW and RPBE are single points on those. optB88-vdW is close kin to rev-vdW-DF2, so their agreement shows little. RPBE has no dispersion, and can leave a molecule unbound on those structures, which acts as a false barrier to its landing, so its kinetics means little for bulky precursors.", "network": "The steps were listed by rule: the loss of each ligand, the scissions of small fragments, chosen transfers of H and of ligands, and the ways to volatile products. A step outside that list may be faster. A metal complex or silane that any of our cycles doses is taken only in the pose in which it lands, even where a step makes it on the face. Some have a form that is lower by 0.2 to about 2 eV, so such a step can be far too slow. A larger ligand breaks down only by the one or two routes that a rough search with the learned potential PET-MAD found easiest, and takes H in one order. That choice matters: for one Ru precursor, adding other cycles' carbon fragments cut the growth 7 to 600 times, and the precursor's own deposition thousands of times.", "rates": "Harmonic transition-state theory, on the adsorbates' own modes less a saddle's lowest, with those under 50 cm⁻¹ raised to that, and ideal gases with their full entropy. There's no tunnelling, and equivalent paths count once. Diffusion and a molecule's landing in its adsorbed state are assumed to have no barrier. An atom joins or leaves a solid, with no barrier, as a bare adatom. On a flat face a lone one usually lies well above the solid, so the last ligand may leave more easily at a real step or island. A metal atom can also do so with one of the face's O, as at a kink, and in a further run with one halogen. Either can give etching, which may or may not be real. Where DFT's layers of a compound film's own elements, or of Al or Zn, gather into islands, atoms also pass straight between those and the solids, which can speed etching as well as growth, though a step's values are a lone adatom's. Other atoms first have to leave theirs.", "simulation": "Our own mean-field rate equations, with 15 sites a nm² and nothing fitted to measurements, ran from the clean face for up to 100 cycles. Residues can go on building up for thousands, so even a growth that isn't marked as still changing may later fall, or stop. By-products never return, one with a metal, Si or B but no C or H leaves no faster than its vapour pressure in that functional allows (where it isn't also a reactant, and the calculated solids and 100 Pa of O2 can make it up; RPBE's is often many powers of ten above the others', and can give false etching), and the face keeps its structure. In a cycle, residues stay on top and block the face, and a solid that their chemical potentials favour is only noted. The precursor was also run by itself, on the steps that all its cycles on this face share, and once more with its metal's carbides, nitrides, oxides and phosphides free to grow and one atomic layer of the film within reach. Any carbon of its own can also become graphite, with no barrier, in a third such run, and in no other. In those three its own O, and its N except on a nitride, are crowded as its other fragments are. No other solid has a surface of its own, so the model can miss the growth of an oxide that ends a real window. The cycles ended sooner only where they repeated exactly, or were very slow to integrate. Any others are marked as still changing if their deposit varied by over 5% plus 0.005 atoms a nm² in the last 30, unless they swing. A swing's mean can depend on the time steps. Bare foreign adatoms that are under 1e-20 a site name no solid, unless the face also holds islands of them, or bare carbon chains.", "crowding": "A fragment's binding weakens as in DFT's layers of it, or of one with the same two or more atoms other than H, and steeply beyond the densest, which a small cell can make too sharp for a large ligand. Any other, and NH3, is raised by the layer's spreading pressure times its van der Waals footprint, and if it's volatile by at most its binding. Any attraction in DFT's layers is left out, unless single atoms gather into islands. A gas with a calculated vapour pressure counts as volatile above 1e-4 Pa, a sharp switch that can itself start or stop the growth. Only this cycle's own layers lend their curves, so another cycle on this face may crowd the same fragment differently. A molecule that may lie on top of the layer takes almost no room, so one that evaporates slowly can pile up past a layer. A metal complex's saddle is raised as its reactants are, and any other by the mean of its two sides. There are no hydrogen bonds between unlike species, so NH3 and H2O are hindered too much. In 5678 of our rev-vdW-DF2 calculations of a fragment or a saddle in a layer of another, made after this rule was chosen, the mean rise was 0.52 eV, and 0.80 eV by this rule, whose mean error was 0.50 eV (77% of the rises' mean size). 40% of those layers were of O, CO, Cl or F, and 75% on pure metals. A full layer can jam, since a step's products need their whole size in it, which can give a false lack of growth. Growth can be very sensitive to those sizes: making one residue 7% smaller cut one cycle's a hundredfold, and giving fragments that differ only in H their own sizes, in place of one, moved some onsets by over 200 K, in several functionals alike. The model also assumes that H crowds only H, that bare metal atoms crowd only each other, that a co-reactant's own O, N, halogen, Si, B, Al or Zn species crowd only each other (but for O beside a halide or oxide precursor), and that all the rest crowd each other. In DFT's layers those groups do crowd each other. The assumption stands in for a real layer's defects and for reactions on top of it, so the groups' amounts can add up to more than a real face holds. One further run has a single group. Where a layer was calculated in two cells, and its lone fragment binds more strongly in the wider one than in the narrower, that gain is left out, as is any smaller repulsion."}, "checks_against_measurements": ["This model missed our pass mark against published processes (70% of each outcome right, and temperatures within 50 K, better than guessing their median and 75% in order). So did an earlier version, whose cases guided its changes. It ran at its own doses, on flat faces, and is fitted to no case, but wasn't built blind to any. Growth counted, self-limited or not, at any temperature that the paper tried, unless one foreign solid stayed favoured. The figures are rev-vdW-DF2's. Its new cases are too few for a pass. Of 6 processes that grew the metal, it grew it in 3, but all of those are just old cases with one more dose. In 6 that grew an oxide or a nitride, it grew no metal, but nothing else either. For 7 precursors, its temperatures of decomposition were a mean 219 K from the published ones (42% of the absolute temperature; +162 K with its sign), or 120 K (23%; +40 K) if their carbon can become graphite, against 85 K for guessing their median. Many of the published ones are only upper bounds, and one is disputed. On the old cases, which are no test of the changes, it grew the metal in 19 of the 24 that did (RPBE in 4, and rev-vdW-DF2 in 2 if every adsorbate crowds every other), and wrongly in 3 of the 11 that didn't. It was off by 78 K (16%; +58 K) in 18 lowest reported temperatures of growth, against 47 K for guessing, and by 267 K (50%; +255 K) in 8 of decomposition, or 126 K (24%; +37 K) with graphite, against 86 K. Temperatures outside 50 to 650 °C count as those ends, and without graphite 9 of the 15 precursors didn't decompose below 650 °C. Most of the processes that grew the metal burn the ligands of Ru, Rh or Ir, and none confirms the model's growth from a chloride, or of a silicide or an aluminide.", "Against the tabulated enthalpies of 26 whole reactions of 12 precursors (halides, carbonyls and RuO₄), for each molecule of precursor, the mean absolute error was 1.57 eV (47% of the mean size) in rev-vdW-DF2, 1.59 (47%) in r²SCAN+rVV10, 1.94 (57%) in optB88-vdW and 1.76 (52%) in RPBE. Every one was too far uphill in every method, so the methods' spread doesn't show this error. VASP repeated three of them in all but RPBE, and was a further 0.05 to 0.36 eV uphill (2% to 13% of the error). In rev-vdW-DF2, 93 differences between them of over 0.3 eV (5.1 on average) were 15% off, and 95% had the right sign. So rev-vdW-DF2 missed our pass mark (0.5 eV and 15%). For 3 that burn two precursors' ligands, the mean absolute error was 5.53 eV (8.9% of the mean size) in rev-vdW-DF2, 4.46 (7.1%) in r²SCAN+rVV10, 5.67 (9.1%) in optB88-vdW and 4.88 (7.8%) in RPBE. So rev-vdW-DF2 missed our pass mark (the same).", "Against 15 barriers of small molecules on Ru, Rh, Ir and NiAl, derived from measurements (three are those of functionals that match molecular beams, one of them RPBE), the mean absolute error was 0.41 eV (46% of the mean size) in rev-vdW-DF2, 0.50 (55%) in r²SCAN+rVV10, 0.35 (39%) in optB88-vdW and 0.16 (18%) in RPBE. On average rev-vdW-DF2 put the 7 from the gas 0.56 eV (77%) too low, the 5 splittings on the surface 0.29 eV (31%) too low and the 3 recombinations 0.28 eV (22%) too high. In rev-vdW-DF2, 29 differences between them of over 0.2 eV (0.87 on average) were 58% off, and 86% had the right sign. So rev-vdW-DF2 missed our pass mark (0.2 eV and 25%, with differences under 50% off and 85% right in sign). RPBE met it. Trends between faces are barely tested. No measured case had a halogen, a precursor or a large ligand, or was on Mo or a silicide.", "Against 9 binding energies of H, O and small molecules on Ru, Rh and Ir, derived from measurements, the mean absolute error was 0.33 eV (29% of the mean size) in rev-vdW-DF2, 0.49 (43%) in r²SCAN+rVV10, 0.33 (29%) in optB88-vdW and 0.29 (25%) in RPBE. In rev-vdW-DF2, all of them were too strong. RPBE's error is mostly that of NH₃ and two alkanes, which it binds too weakly or not at all. In rev-vdW-DF2, 7 differences between them of over 0.2 eV (0.61 on average) were 25% off, and 100% had the right sign. So rev-vdW-DF2 missed our pass mark (0.2 eV and 25%, with differences under 50% off and 85% right in sign). Trends between faces are barely tested. No measured case had a halogen, a precursor or a large ligand, or was on Mo or a compound."], "this_network": {"fragments": 67, "steps": {"with a saddle": 92, "with no saddle on their lowest proposed path": 2, "with an estimated top": 1}, "layers": 11}, "how_steps_are_given": "Each functional's list is the reaction energy and the barrier (electronic, in eV), and log10 of the rate constant per second at 200, 300 and 400 °C. All are for the bare face, and count from reactants that lie apart, so crowding changes them. A rate is the constant times each reactant's coverage, and a landing's is for one site at its dose's pressure. The bonds and the prefactor are rev-vdW-DF2's, and the prefactor goes with the electronic barrier at 300 °C. The lists of fastest steps rank only scissions, chosen transfers and desorption, and not additions or most other reverse steps, which may be faster.", "cycle": {"simulation": "rev-vdW-DF2's at 325 °C", "outcome": "self-limited growth, with solid C favoured", "its last cycle's balance for each Ru atom, to two figures, without traces but with side reactions, which an endless supply of gas can make huge": "Ru(dmbd)(CO)3(g) + H2(g) → Ru(s) + 0.068 dmbd(g) + 2.8 C2H4(g) + 3 CO(g) + 0.1 CH4(g)", "route": "One closed route along that cycle's net flows, for one unit of Ru. Others run beside it, so its net reaction needn't be the balance.", "net": {"reaction": "Ru(dmbd)(CO)3(g) + H2(g) → Ru(s) + 3 C2H4(g) + 3 CO(g)", "electronic energy, and free energy at 200, 300 and 400 °C with each gas at 1 bar, in eV": {"rev-vdW-DF2": [4.12, 0.91, 0.29, -0.33], "r²SCAN+rVV10": [4.41, 1.21, 0.58, -0.03], "optB88-vdW": [3.98, 0.77, 0.15, -0.47], "RPBE": [3.24, 0.04, -0.59, -1.21]}, "agreement": "The functionals disagree on the sign at 300 °C, where they differ by up to 1.17 eV, or 291% of its mean size.", "by_other_methods": {"about": "Enthalpy at 298 K, partly from measurement. The gases and the solid's free atoms are in each method, in Gaussians, with rev-vdW-DF2's vibrations. The atoms condense by their elements' measured enthalpies of sublimation (CRC Handbook, 2000), and a compound forms from its elements in rev-vdW-DF2. It has no spin–orbit coupling, whose lowering of a heavy atom would put deposition further downhill. No rate or simulation uses it. Against the tabulated enthalpies of 12 reductions of gaseous halides and oxides by H₂, the mean absolute error was 0.46 eV (20% of the mean size) in ωB97M-V, 0.55 (23%) in ωB97M(2) and 0.35 (15%) in CCSD(T). So ωB97M-V missed our pass mark (0.5 eV and 15%). On the 26 reactions by which the slabs' methods were checked, the mean absolute error was 0.72 eV (21% of the mean size) in ωB97M-V, 0.85 (25%) in ωB97M(2) and 0.32 (9.4%) in CCSD(T). On the 3 that burn ligands, the mean absolute error was 1.68 eV (2.7% of the mean size) in ωB97M-V, 1.68 (2.7%) in ωB97M(2) and 0.32 (2.1%) in CCSD(T) (on the 1 that gave a value). No scored case had Rh or Ir.", "enthalpy_at_25_°C_eV": {"CCSD(T)": 2.99, "ωB97M-V": 2.51, "ωB97M(2)": 3.52}}}, "doses": [{"dose": "Ru(dmbd)(CO)3", "sum": "Ru(dmbd)(CO)3(g) → Ru(s) + 3 CO(g) + 5 H2(g) + 3 C2*", "steps": [{"step": "Ru(dmbd)(CO)3(g) → Ru(dmbd)(CO)3*", "rev-vdW-DF2": [-4.85, 0.0, 3.7, 3.7, 3.6], "r²SCAN+rVV10": [-5.6, 0.0, 3.7, 3.7, 3.6], "optB88-vdW": [-4.67, 0.0, 3.7, 3.7, 3.6], "RPBE": [-1.89, 0.0, 3.7, 3.7, 3.6]}, {"step": "Ru(dmbd)(CO)3* → Ru(CH3C(CH2)C(CH2)CH2)(CO)3* + H*", "rev-vdW-DF2": [-0.22, 0.42, 9.3, 9.9, 10.3], "r²SCAN+rVV10": [-0.27, 0.39, 9.6, 10.1, 10.4], "optB88-vdW": [-0.06, 0.55, 7.9, 8.7, 9.2], "RPBE": [0.19, 0.64, 6.9, 7.9, 8.6], "bonds_at_the_saddle": "C–H 1.47 Å", "log10_prefactor": 13.5}, {"step": "Ru(CH3C(CH2)C(CH2)CH2)(CO)3* → Ru(CO)3* + CH3C(CH2)C(CH2)CH2*", "note": "Its top isn't a converged saddle, but is held where a learned potential's was.", "rev-vdW-DF2": [-0.92, 0.0, 13.0, 13.1, 13.1], "r²SCAN+rVV10": [-1.01, 0.0, 13.0, 13.1, 13.1], "optB88-vdW": [-1.03, 0.0, 13.0, 13.1, 13.1], "RPBE": [-1.57, 0.0, 13.0, 13.1, 13.1], "log10_prefactor": 13.1}, {"step": "CH3C(CH2)C(CH2)CH2* → CH3C(CH)C(CH2)CH2* + H*", "rev-vdW-DF2": [-0.15, 0.59, 7.8, 8.7, 9.3], "r²SCAN+rVV10": [-0.16, 0.67, 7.0, 8.0, 8.8], "optB88-vdW": [-0.08, 0.63, 7.3, 8.3, 9.0], "RPBE": [-0.06, 0.72, 6.4, 7.6, 8.4], "bonds_at_the_saddle": "C–H 1.62 Å", "log10_prefactor": 13.9}, {"step": "CH3C(CH)C(CH2)CH2* → CH3C(C)C(CH2)CH2* + H*", "rev-vdW-DF2": [-0.64, 0.16, 12.6, 12.8, 12.9], "r²SCAN+rVV10": [-0.74, 0.11, 13.0, 13.1, 13.1], "optB88-vdW": [-0.61, 0.23, 11.9, 12.2, 12.3], "RPBE": [-0.49, 0.33, 10.8, 11.3, 11.6], "bonds_at_the_saddle": "C–H 1.42 Å", "log10_prefactor": 14.2}, {"step": "CH3C(C)C(CH2)CH2* → CH3C(C)C(CH)CH2* + H*", "rev-vdW-DF2": [0.21, 1.02, 3.3, 5.0, 6.2], "r²SCAN+rVV10": [0.15, 1.09, 2.6, 4.4, 5.7], "optB88-vdW": [0.42, 1.1, 2.5, 4.4, 5.7], "RPBE": [0.33, 1.04, 3.1, 4.8, 6.1], "bonds_at_the_saddle": "C–H 1.64 Å", "log10_prefactor": 14.0}, {"step": "CH3C(C)C(CH)CH2* → CH3C(C)C(C)CH2* + H*", "rev-vdW-DF2": [-0.82, 0.01, 13.0, 13.1, 13.1], "r²SCAN+rVV10": [-0.87, 0.01, 13.0, 13.1, 13.1], "optB88-vdW": [-0.86, 0.01, 13.0, 13.1, 13.1], "RPBE": [-0.84, 0.01, 13.0, 13.1, 13.1], "bonds_at_the_saddle": "C–H 1.41 Å", "log10_prefactor": 13.1}, {"step": "CH3C(C)C(C)CH2* → CH2C(C)C(C)CH2* + H*", "rev-vdW-DF2": [-0.15, 0.79, 5.8, 7.1, 7.9], "r²SCAN+rVV10": [-0.23, 0.79, 5.7, 7.0, 7.8], "optB88-vdW": [-0.09, 0.86, 5.0, 6.4, 7.3], "RPBE": [0.11, 1.03, 3.3, 4.9, 6.1], "bonds_at_the_saddle": "C–H 1.55 Å", "log10_prefactor": 14.0}, {"step": "CH2C(C)C(C)CH2* → 2 CH2CC*", "rev-vdW-DF2": [-0.51, 0.89, 4.3, 5.9, 7.0], "r²SCAN+rVV10": [-0.59, 0.98, 3.3, 5.1, 6.4], "optB88-vdW": [-0.54, 0.87, 4.5, 6.1, 7.2], "RPBE": [-0.68, 0.81, 5.1, 6.6, 7.6], "bonds_at_the_saddle": "C–C 1.98 Å", "log10_prefactor": 13.7}, {"step": "Ru(CO)3* → Ru(CO)2* + CO*", "rev-vdW-DF2": [-0.32, 0.03, 12.9, 13.0, 13.0], "r²SCAN+rVV10": [-0.32, 0.05, 12.7, 12.8, 12.9], "optB88-vdW": [-0.2, 0.03, 13.0, 13.0, 13.1], "RPBE": [-0.12, 0.01, 13.0, 13.1, 13.1], "bonds_at_the_saddle": "Ru–C 2.19 Å", "log10_prefactor": 13.3}, {"step": "Ru(CO)2* → Ru(CO)* + CO*", "rev-vdW-DF2": [-0.23, 0.05, 11.8, 12.0, 12.0], "r²SCAN+rVV10": [-0.3, 0.03, 12.1, 12.2, 12.2], "optB88-vdW": [-0.16, 0.02, 12.1, 12.2, 12.2], "RPBE": [0.05, 0.05, 11.8, 11.9, 12.0], "bonds_at_the_saddle": "Ru–C 2.24 Å", "log10_prefactor": 12.4}, {"step": "CH2CC* → CHCC* + H*", "times": "2", "rev-vdW-DF2": [0.16, 0.85, 5.6, 7.0, 8.0], "r²SCAN+rVV10": [0.1, 0.86, 5.6, 7.0, 8.0], "optB88-vdW": [0.21, 0.94, 4.7, 6.3, 7.4], "RPBE": [0.24, 0.93, 4.9, 6.4, 7.5], "bonds_at_the_saddle": "C–H 1.56 Å", "log10_prefactor": 14.5}, {"step": "CHCC* → C2* + CH*", "times": "2", "rev-vdW-DF2": [-0.59, 1.07, 2.0, 3.9, 5.2], "r²SCAN+rVV10": [-0.72, 1.1, 1.6, 3.6, 5.0], "optB88-vdW": [-0.48, 1.13, 1.3, 3.3, 4.8], "RPBE": [-0.44, 1.18, 0.7, 2.9, 4.4], "bonds_at_the_saddle": "C–C 2.01 Å", "log10_prefactor": 13.3}, {"step": "Ru(CO)* → Ru* + CO*", "rev-vdW-DF2": [-0.05, 0.19, 10.5, 10.8, 11.1], "r²SCAN+rVV10": [-0.1, 0.19, 10.5, 10.8, 11.1], "optB88-vdW": [-0.01, 0.19, 10.5, 10.9, 11.1], "RPBE": [0.27, 0.27, 9.6, 10.1, 10.5], "bonds_at_the_saddle": "Ru–O 2.94 Å", "log10_prefactor": 12.5}, {"step": "CO* → CO(g)", "times": "3", "rev-vdW-DF2": [2.17, 2.17, -6.0, -2.1, 0.7], "r²SCAN+rVV10": [2.4, 2.4, -8.5, -4.1, -1.1], "optB88-vdW": [2.03, 2.03, -4.6, -0.9, 1.7], "RPBE": [1.42, 1.42, 2.0, 4.5, 6.3], "log10_prefactor": 17.0}, {"step": "CH* → C* + H*", "times": "2", "rev-vdW-DF2": [-0.01, 0.87, 5.1, 6.5, 7.5], "r²SCAN+rVV10": [-0.07, 0.88, 5.0, 6.5, 7.5], "optB88-vdW": [0.03, 0.93, 4.4, 6.0, 7.1], "RPBE": [0.01, 0.92, 4.6, 6.1, 7.2], "bonds_at_the_saddle": "C–H 1.57 Å", "log10_prefactor": 14.2}, {"step": "2 C* → C2*", "rev-vdW-DF2": [-0.15, 1.61, -4.4, -1.4, 0.7], "r²SCAN+rVV10": [-0.09, 1.7, -5.4, -2.3, 0.0], "optB88-vdW": [-0.25, 1.46, -2.9, -0.1, 1.8], "RPBE": [-0.17, 1.54, -3.7, -0.8, 1.2], "bonds_at_the_saddle": "C–C 2.25 Å", "log10_prefactor": 12.7}, {"step": "2 H* → H2*, with no saddle by assumption", "times": "5", "note": "Many starts of H2* fell apart as they relaxed on the learned potential PET-MAD, so the simulation lets it split and rejoin with no saddle, beside any path that has one. DFT didn't test that.", "reaction_energy_eV": {"rev-vdW-DF2": 0.68, "r²SCAN+rVV10": 0.75, "optB88-vdW": 0.67, "RPBE": 0.64}}, {"step": "H2* → H2(g)", "times": "5", "rev-vdW-DF2": [0.61, 0.61, 7.9, 9.0, 9.7], "r²SCAN+rVV10": [0.76, 0.76, 6.3, 7.6, 8.5], "optB88-vdW": [0.55, 0.55, 8.5, 9.5, 10.1], "RPBE": [0.41, 0.41, 10.0, 10.7, 11.1], "log10_prefactor": 14.3}, {"step": "Ru* → Ru(s)", "reaction_energy_eV": {"rev-vdW-DF2": -0.42, "r²SCAN+rVV10": -0.42, "optB88-vdW": -0.39, "RPBE": -0.36}}]}, {"dose": "H2", "sum": "6 H2(g) + 3 C2* → 3 C2H4(g)", "steps": [{"step": "H2(g) → H2*", "times": "6", "rev-vdW-DF2": [-0.61, 0.0, 5.8, 5.7, 5.7], "r²SCAN+rVV10": [-0.76, 0.0, 5.8, 5.7, 5.7], "optB88-vdW": [-0.55, 0.0, 5.8, 5.7, 5.7], "RPBE": [-0.41, 0.0, 5.8, 5.7, 5.7]}, {"step": "H2* → 2 H*, with no saddle by assumption", "times": "6", "note": "Many starts of H2* fell apart as they relaxed on the learned potential PET-MAD, so the simulation lets it split and rejoin with no saddle, beside any path that has one. DFT didn't test that.", "reaction_energy_eV": {"rev-vdW-DF2": -0.68, "r²SCAN+rVV10": -0.75, "optB88-vdW": -0.67, "RPBE": -0.64}}, {"step": "C2* + H* → CHC*", "times": "3", "rev-vdW-DF2": [0.01, 0.75, 5.2, 6.5, 7.5], "r²SCAN+rVV10": [0.11, 0.81, 4.5, 6.0, 7.1], "optB88-vdW": [-0.04, 0.78, 4.9, 6.3, 7.3], "RPBE": [-0.05, 0.76, 5.0, 6.4, 7.5], "bonds_at_the_saddle": "C–H 1.53 Å", "log10_prefactor": 13.1}, {"step": "CHC* + H* → C2H2*", "times": "3", "rev-vdW-DF2": [0.53, 0.68, 5.9, 7.1, 8.0], "r²SCAN+rVV10": [0.57, 0.72, 5.4, 6.8, 7.7], "optB88-vdW": [0.54, 0.7, 5.6, 6.9, 7.8], "RPBE": [0.55, 0.7, 5.6, 6.9, 7.9], "bonds_at_the_saddle": "C–H 1.55 Å", "log10_prefactor": 13.1}, {"step": "C2H2* + H* → CH2CH*", "times": "3", "rev-vdW-DF2": [0.61, 0.93, 2.5, 4.3, 5.6], "r²SCAN+rVV10": [0.67, 1.04, 1.4, 3.4, 4.8], "optB88-vdW": [0.6, 0.9, 2.8, 4.6, 5.8], "RPBE": [0.6, 0.93, 2.5, 4.3, 5.6], "bonds_at_the_saddle": "C–H 1.41 Å", "log10_prefactor": 12.5}, {"step": "CH2CH* + H* → C2H4*", "times": "3", "rev-vdW-DF2": [0.07, 0.59, 6.1, 7.4, 8.4], "r²SCAN+rVV10": [0.17, 0.7, 4.9, 6.4, 7.5], "optB88-vdW": [-0.12, 0.42, 7.8, 8.9, 9.6], "RPBE": [-0.31, 0.23, 9.8, 10.5, 11.0], "bonds_at_the_saddle": "C–H 1.68 Å", "log10_prefactor": 12.6}, {"step": "C2H4* → C2H4(g)", "times": "3", "rev-vdW-DF2": [1.78, 1.78, -2.2, 1.0, 3.3], "r²SCAN+rVV10": [2.03, 2.03, -4.8, -1.2, 1.4], "optB88-vdW": [1.71, 1.71, -1.4, 1.7, 3.8], "RPBE": [1.1, 1.1, 5.1, 7.0, 8.4], "log10_prefactor": 16.7}]}]}, "competing_reactions": {"fastest_steps_of_each_reactant_and_ligand": {"Ru(dmbd)(CO)3*": [{"step": "Ru(dmbd)(CO)3* → Ru(dmbd)(CO)2* + CO*", "rev-vdW-DF2": [-1.1, 0.03, 12.4, 12.3, 12.3], "r²SCAN+rVV10": [-1.21, 0.0, 13.0, 12.9, 12.8], "optB88-vdW": [-1.04, 0.09, 11.7, 11.7, 11.8], "RPBE": [-1.01, 0.25, 10.0, 10.4, 10.6], "bonds_at_the_saddle": "Ru–O 2.57 Å", "log10_prefactor": 12.6}, {"step": "Ru(dmbd)(CO)3* → Ru(CH3C(CH2)C(CH2)CH2)(CO)3* + H*", "values": "as above"}, {"step": "Ru(dmbd)(CO)3* → Ru(CH3C(CH)C(CH2)CH3)(CO)3* + H*", "rev-vdW-DF2": [-0.71, 0.59, 8.2, 9.1, 9.8], "r²SCAN+rVV10": [-0.71, 0.62, 8.0, 8.9, 9.6], "optB88-vdW": [-0.64, 0.63, 7.9, 8.8, 9.5], "RPBE": [-0.88, 0.6, 8.2, 9.1, 9.7], "bonds_at_the_saddle": "C–H 1.69 Å", "log10_prefactor": 14.4}, {"step": "Ru(dmbd)(CO)3* → Ru(dmbd)(CO)3(g)", "rev-vdW-DF2": [4.85, 4.85, -32.1, -23.0, -16.7], "r²SCAN+rVV10": [5.6, 5.6, -40.0, -29.6, -22.3], "optB88-vdW": [4.67, 4.67, -30.2, -21.5, -15.4], "RPBE": [1.89, 1.89, -0.5, 3.0, 5.5], "log10_prefactor": 19.6}], "H2*": [{"step": "H2* → 2 H*, with no saddle by assumption", "values": "as above"}, {"step": "H2* → 2 H*", "rev-vdW-DF2": [-0.68, 0.11, 12.3, 12.5, 12.6], "r²SCAN+rVV10": [-0.75, 0.07, 12.7, 12.8, 12.8], "optB88-vdW": [-0.67, 0.12, 12.1, 12.3, 12.4], "RPBE": [-0.64, 0.13, 12.1, 12.2, 12.4], "bonds_at_the_saddle": "H–H 1.23 Å", "log10_prefactor": 13.4}, {"step": "H2* → H2(g)", "values": "as above"}], "dmbd*": [{"step": "dmbd* → CH3C(CH2)C(CH2)CH2* + H*", "rev-vdW-DF2": [-0.21, 0.55, 8.1, 8.9, 9.5], "r²SCAN+rVV10": [-0.3, 0.54, 8.2, 9.0, 9.5], "optB88-vdW": [-0.1, 0.65, 7.1, 8.0, 8.7], "RPBE": [0.02, 0.72, 6.3, 7.4, 8.2], "bonds_at_the_saddle": "C–H 1.47 Å", "log10_prefactor": 13.7}, {"step": "dmbd* → CH3C(CH)C(CH2)CH3* + H*", "rev-vdW-DF2": [0.17, 0.86, 5.5, 6.8, 7.8], "r²SCAN+rVV10": [0.1, 0.91, 4.9, 6.4, 7.4], "optB88-vdW": [0.36, 0.9, 5.0, 6.4, 7.5], "RPBE": [0.52, 0.88, 5.3, 6.7, 7.7], "bonds_at_the_saddle": "C–H 1.75 Å", "log10_prefactor": 14.4}, {"step": "dmbd* → dmbd(g)", "rev-vdW-DF2": [3.17, 3.17, -15.5, -9.7, -5.7], "r²SCAN+rVV10": [3.59, 3.59, -20.0, -13.4, -8.8], "optB88-vdW": [3.1, 3.1, -14.8, -9.1, -5.1], "RPBE": [1.66, 1.66, 0.5, 3.5, 5.6], "log10_prefactor": 18.2}], "CO*": [{"step": "CO* → C* + O*", "rev-vdW-DF2": [-0.33, 0.89, 3.5, 5.1, 6.2], "r²SCAN+rVV10": [-0.4, 0.94, 3.0, 4.7, 5.9], "optB88-vdW": [-0.28, 0.9, 3.3, 5.0, 6.1], "RPBE": [-0.35, 0.93, 3.1, 4.8, 6.0], "bonds_at_the_saddle": "C–O 1.93 Å", "log10_prefactor": 13.0}, {"step": "CO* → CO(g)", "values": "as above"}]}, "the_precursor_alone": {"about": "One dose and purge of the precursor on the clean face at 400 °C, in rev-vdW-DF2's simulation.", "gases_given_off_less_taken_up_per_nm2": {"H2(g)": 15, "CO(g)": 9.8, "Ru(dmbd)(CO)3(g)": -3.3, "dmbd(g)": 0.33, "CO2(g)": 0.026}, "left_on_each_nm2": {"C2*": 8.9}, "one_of_its_routes": "Ru(dmbd)(CO)3(g) → Ru(s) + 3 CO(g) + 5 H2(g) + 3 C2*", "steps": [{"step": "Ru(dmbd)(CO)3(g) → Ru(dmbd)(CO)3*", "values": "as above"}, {"step": "Ru(dmbd)(CO)3* → Ru(dmbd)(CO)2* + CO*", "values": "as above"}, {"step": "Ru(dmbd)(CO)2* → Ru(dmbd)(CO)* + CO*", "note": "Its lowest proposed path had no saddle. Any further barrier is the height of a pose on that path over the lowest one.", "rev-vdW-DF2": [-0.12, 0.0, 12.9, 12.9, 12.9], "r²SCAN+rVV10": [-0.16, 0.04, 12.4, 12.5, 12.6], "optB88-vdW": [-0.01, 0.0, 12.3, 12.3, 12.4], "RPBE": [0.04, 0.04, 11.8, 11.9, 12.0], "log10_prefactor": 12.9}, {"step": "Ru(dmbd)(CO)* → Ru(dmbd)* + CO*", "rev-vdW-DF2": [-0.14, 0.27, 10.6, 11.1, 11.5], "r²SCAN+rVV10": [-0.17, 0.29, 10.4, 11.0, 11.4], "optB88-vdW": [-0.08, 0.25, 10.8, 11.3, 11.7], "RPBE": [0.06, 0.16, 11.8, 12.1, 12.4], "bonds_at_the_saddle": "Ru–C 2.84 Å", "log10_prefactor": 13.5}, {"step": "Ru(dmbd)* → Ru(CH3C(CH2)C(CH2)CH2)* + H*", "rev-vdW-DF2": [-0.6, 0.38, 10.0, 10.5, 10.9], "r²SCAN+rVV10": [-0.65, 0.41, 9.7, 10.3, 10.7], "optB88-vdW": [-0.56, 0.49, 8.9, 9.6, 10.1], "RPBE": [-0.5, 0.44, 9.4, 10.0, 10.5], "bonds_at_the_saddle": "C–H 1.57 Å", "log10_prefactor": 13.9}, {"step": "Ru(CH3C(CH2)C(CH2)CH2)* → Ru* + CH3C(CH2)C(CH2)CH2*", "rev-vdW-DF2": [0.2, 0.78, 5.5, 6.9, 7.9], "r²SCAN+rVV10": [0.2, 0.82, 5.1, 6.6, 7.6], "optB88-vdW": [0.23, 0.85, 4.8, 6.3, 7.4], "RPBE": [0.23, 0.9, 4.3, 5.9, 7.0], "bonds_at_the_saddle": "Ru–C 3.06 Å", "log10_prefactor": 13.8}, {"step": "CH3C(CH2)C(CH2)CH2* → CH3C(CH)C(CH2)CH2* + H*", "values": "as above"}, {"step": "CH3C(CH)C(CH2)CH2* → CH3C(C)C(CH2)CH2* + H*", "values": "as above"}, {"step": "CH3C(C)C(CH2)CH2* → CH3C(C)C(CH)CH2* + H*", "values": "as above"}, {"step": "CH3C(C)C(CH)CH2* → CH3C(C)C(C)CH2* + H*", "values": "as above"}, {"step": "CH3C(C)C(C)CH2* → CH2C(C)C(C)CH2* + H*", "values": "as above"}, {"step": "CH2C(C)C(C)CH2* → 2 CH2CC*", "values": "as above"}, {"step": "CH2CC* → CHCC* + H*", "times": "2", "values": "as above"}, {"step": "CHCC* → C2* + CH*", "times": "2", "values": "as above"}, {"step": "CO* → CO(g)", "times": "3", "values": "as above"}, {"step": "CH* → C* + H*", "times": "2", "values": "as above"}, {"step": "2 C* → C2*", "values": "as above"}, {"step": "2 H* → H2*, with no saddle by assumption", "times": "5", "values": "as above"}, {"step": "H2* → H2(g)", "times": "5", "values": "as above"}, {"step": "Ru* → Ru(s)", "values": "as above"}]}, "by_thermodynamics": {"about": "Each reactant's most favourable overall reaction by itself or with the film, whatever its rate, among the calculated solids and this network's gases, by rev-vdW-DF2's free energy at 300 °C.", "Ru(dmbd)(CO)3": {"reaction": "Ru(dmbd)(CO)3(g) → Ru(s) + 5 C(s) + 3/2 CO2(g) + 5/2 CH4(g)", "electronic energy, and free energy at 200, 300 and 400 °C with each gas at 1 bar, in eV": {"rev-vdW-DF2": [-3.3, -4.96, -5.27, -5.58], "r²SCAN+rVV10": [-3.36, -5.02, -5.33, -5.63], "optB88-vdW": [-3.24, -4.9, -5.21, -5.51], "RPBE": [-2.76, -4.42, -4.73, -5.03]}, "agreement": "The functionals agree on the sign at 300 °C, where they differ by up to 0.60 eV, or 12% of its mean size."}, "H2": "none"}, "decomposition_in_the_gas": {"method": "Single points in Gaussian bases in our DFT code, on PBE0-D3(BJ) structures, for the single steps that a search with the learned potential OrbMol-v2 found likeliest. Saddles have transition-state theory's rates, and bonds that break without one a ceiling, from rejoining at every collision. The rates are for 10 Pa of the vapour in 100 Pa of N2, and are forward ones alone, so less is lost where the products rejoin. Surfaces, chains and routes of several steps aren't counted, and can be far faster. Against 5 measured rates of silanes' and aluminium alkyls' eliminations at high pressure, the rates were off by a mean factor of 18.1 in ωB97M-V, 19.8 in PBE0-D3(BJ) and 86.0 in r²SCAN-D4. As free-energy barriers, in ωB97M-V, 8 differences between them of over 0.2 eV (0.68 on average) were 29% off, and 100% had the right sign. So ωB97M-V missed our pass mark (tenfold, with differences under 50% off and 85% right in sign). No transition metal's rate was checked, nor the slowing at low pressure. These rates aren't in the simulation.", "Ru(dmbd)(CO)3": {"fastest_at_400_°C": "Ru(dmbd)(CO)3 → Ru(dmbd)(CO)2 + CO", "log10 of a ceiling on the calculated channels' forward rate per second at 200, 300 and 400 °C": {"ωB97M-V": [0.7, 3.8, 5.8], "PBE0-D3(BJ)": [-1.4, 2.1, 4.5], "r²SCAN-D4": [-1.9, 1.7, 4.2], "ωB97M(2)": [-1.0, 2.4, 4.8], "CCSD(T)": [0.2, 3.4, 5.5]}}, "H2": {"fastest_at_400_°C": "H2 → 2 H", "log10 of a ceiling on the calculated channels' forward rate per second at 200, 300 and 400 °C": {"ωB97M-V": [-39.8, -31.6, -25.8], "PBE0-D3(BJ)": [-38.0, -30.1, -24.5], "r²SCAN-D4": [-39.4, -31.3, -25.6], "ωB97M(2)": [-39.8, -31.6, -25.8], "CCSD(T)": [-40.2, -31.9, -26.1]}}}}, "simulated_growth": {"about": "Simulated every 25 °C. Growth is the metal's atoms a nm² in the last cycle, and counts from 0.15. It's unlimited, as in chemical vapour deposition, if it's over 30 or if a dose of the precursor by itself still deposits over a quarter as much after 200 to 1,900 s of it, on the shared steps, which lack any traps or routes that this cycle's add. That deposit may then still be changing, by tenfold or more. What one reactant deposits otherwise is named at about that share, and etching is a net loss of the metal. Such rates assume an endless supply of gas. Self-limited growth needn't be saturated, since the cycle may clear the residues that stop a reactant by itself. A window is where growth is self-limited, the metal's share of the deposit is within 9 at.% of the film's, the precursor doesn't go on depositing with its residues, and no foreign solid is named. One is named only if it's favoured at the end of every dose (in unlimited growth, of the precursor's), among the elements and the incomplete set of compounds, nearly all binary, that were calculated. The face also has to hold over one atom a nm² of each of its foreign elements, even if only in whole ligands, so a solid may be favoured within a window too. Of several, the one that gains most for each of its atoms is named, though another may be more stable. All four functionals put every checked deposition from a halide, a carbonyl or RuO4 too far uphill, by about half of its enthalpy's mean size, so a lack of growth, or etching, may be false even where they agree.", "doubt": "In the model all sites are alike, and each fragment and top has the best place that was found, so on this face every site can act as the step's edge, and the terraces have no paths of their own. As the precursor lands, a ligand already lets go of much of its hold on the metal, so its binding includes that, and its first barriers aren't those of the whole molecule. Whether a search finds such a form is partly chance, and can make similar precursors' binding differ by over 2 eV. The precursor's carbon has no sink in the model's main runs, so any that stays shuts the face, and limits the growth by assumption. A lack of deposition by the precursor alone, or a window's upper end, is therefore no sign that it's stable. In the other limit, if its carbon can also become graphite with no barrier, which may be too easy, the precursor alone first goes on depositing at 200 °C in rev-vdW-DF2. Only bare C atoms and chains become graphite, so any other fragments can jam the face, and delay that by over 100 K. ", "rev-vdW-DF2": {"outcomes": {"50 to 150 °C": "no growth of Ru", "175 to 200 °C": "no growth of Ru, with solid C favoured", "225 to 450 °C": "self-limited growth, with solid C favoured", "475 to 600 °C": "no growth of Ru, with solid C favoured", "625 to 650 °C": "self-limited growth, with solid C favoured"}, "°C": [100, 150, 200, 250, 300, 350, 400], "Ru in a cycle": [0, 0, 0.11, 0.34, 0.3, 0.23, 0.19], "Ru from the precursor alone, with no sink for its carbon": [0, 0, 0, 0, 0, 0, 0], "Ru from the precursor alone, if its residues can form solids, and its carbon graphite, with no barrier": [0, 0, 1.8, 4.0, 19, 190, 1700], "C left in broken ligands by its first dose": [18, 18, 18, 18, 18, 18, 18], "at_200_°C_where_the_cycles_give_no_growth": {"left_on_each_nm2": {"C2*": 4.8, "CHCC*": 2.4, "C*": 0.13, "H*": 0.13}, "most_limiting_step": "CHCC* → C2* + CH*, in the dose and purge of H2. Its barrier on the bare face is 1.07 eV. Made ten times faster both ways, it raises the growth a few cycles later from 0.11 to 0.31, the most of 19 tried that pile up no residue. Over the last 20 of 200 more cycles the mean growth is 0.31 with that haste, and 0.11 without."}}, "r²SCAN+rVV10": {"outcomes": {"50 °C": "no growth of Ru", "75 °C": "self-limited growth", "100 to 200 °C": "no growth of Ru", "225 °C": "no growth of Ru, with solid C favoured", "250 to 650 °C": "self-limited growth, with solid C favoured"}, "°C": [100, 150, 200, 250, 300, 350, 400], "Ru in a cycle": [0, 0, 0.0062, 0.26, 0.44, 0.47, 0.44], "Ru from the precursor alone, with no sink for its carbon": [0, 0, 0, 0, 0, 0, 0], "Ru from the precursor alone, if its residues can form solids, and its carbon graphite, with no barrier": [0, 0, 0.012, 4.7, 7.0, 30, 240], "still_changing_in_the_last_cycle": "75 °C", "C left in broken ligands by its first dose": [9.9, 18, 18, 18, 18, 18, 18], "at_50_°C_where_the_cycles_give_no_growth": {"left_on_each_nm2": {"H*": 12, "CO*": 7.6, "CH3CC*": 0.83, "CH3C(C)C(CH2)CH2*": 0.51}, "most_limiting_step": "CO* → CO(g), in the dose and purge of Ru(dmbd)(CO)3. Its barrier on the bare face is 2.40 eV. Made ten times faster both ways, it raises the growth a few cycles later from 0.037 to 0.17, the most of 5 tried that pile up no residue. Over the last 20 of 200 more cycles the mean growth is 0.096 with that haste, and 0.038 without."}}, "optB88-vdW": {"outcomes": {"50 to 150 °C": "no growth of Ru", "175 to 200 °C": "no growth of Ru, with solid C favoured", "225 to 650 °C": "self-limited growth, with solid C favoured"}, "°C": [100, 150, 200, 250, 300, 350, 400], "Ru in a cycle": [0, 0, 0.094, 0.88, 1.2, 1.1, 0.87], "Ru from the precursor alone, with no sink for its carbon": [0, 0, 0, 0, 0, 0, 0], "Ru from the precursor alone, if its residues can form solids, and its carbon graphite, with no barrier": [0, 0, 2.0, 4.2, 17, 170, 1500], "still_changing_in_the_last_cycle": "50 °C", "earlier_cycles_that_did_grow_where_the_last_doesn't,_if_ten_or_more": {"50 °C": 46}, "C left in broken ligands by its first dose": [11, 18, 17, 17, 18, 18, 18], "at_200_°C_where_the_cycles_give_no_growth": {"left_on_each_nm2": {"CHCC*": 3.5, "C2*": 3.2, "C*": 0.061}, "most_limiting_step": "CHCC* → C2* + CH*, in the dose and purge of H2. Its barrier on the bare face is 1.13 eV. Made ten times faster both ways, it raises the growth a few cycles later from 0.094 to 0.6, the most of 29 tried that pile up no residue. Over the last 20 of 200 more cycles the mean growth is 0.6 with that haste, and 0.094 without."}}, "RPBE": {"outcomes": {"50 to 150 °C": "no growth of Ru", "175 °C": "no growth of Ru, with solid C favoured", "200 to 325 °C": "self-limited growth, with solid C favoured", "350 to 600 °C": "no growth of Ru, with solid C favoured", "625 to 650 °C": "self-limited growth, with solid C favoured"}, "°C": [100, 150, 200, 250, 300, 350, 400], "Ru in a cycle": [0, 0, 0.22, 0.25, 0.21, 0.14, 0.094], "Ru from the precursor alone, with no sink for its carbon": [0, 0, 0, 0, 0, 0, 0], "Ru from the precursor alone, if its residues can form solids, and its carbon graphite, with no barrier": [0, 0, 3.1, 7.4, 66, 980, 3900], "still_changing_in_the_last_cycle": "50 °C", "earlier_cycles_that_did_grow_where_the_last_doesn't,_if_ten_or_more": {"50 °C": 83, "75 °C": 11}, "C left in broken ligands by its first dose": [14, 17, 17, 17, 17, 16, 13], "at_175_°C_where_the_cycles_give_no_growth": {"left_on_each_nm2": {"CHCC*": 4.2, "C2*": 1.4, "C*": 0.16}, "most_limiting_step": "CHCC* → C2* + CH*, in the dose and purge of H2. Its barrier on the bare face is 1.18 eV. Made ten times faster both ways, it raises the growth a few cycles later from 0.045 to 0.21, the most of 26 tried that pile up no residue. Over the last 20 of 200 more cycles the mean growth is 0.34 with that haste, and 0.045 without."}}, "rev-vdW-DF2, if every adsorbate crowds every other": {"50 to 75 °C": "no growth of Ru", "100 to 625 °C": "no growth of Ru, with solid C favoured", "650 °C": "self-limited growth, with solid C favoured"}}, "one_simulated_cycle": {"about": "Cycle 4 of rev-vdW-DF2's simulation at 325 °C, on each nm². Only the largest amounts are given.", "doses": [{"dose": "Ru(dmbd)(CO)3", "gases_given_off_less_taken_up": {"H2(g)": 1.2, "CO(g)": 0.77, "Ru(dmbd)(CO)3(g)": -0.26, "dmbd(g)": 0.018}, "left_after_its_purge": {"C2*": 8.9}}, {"dose": "H2", "gases_given_off_less_taken_up": {"H2(g)": -1.5, "C2H4(g)": 0.7, "CH4(g)": 0.025}, "left_after_its_purge": {"C2*": 8.2}}]}, "simulated_window_up_to_400_°C": {"rev-vdW-DF2": "none", "r²SCAN+rVV10": "75 °C", "optB88-vdW": "none", "RPBE": "none", "agreement": "The functionals disagree on whether there is one.", "rev-vdW-DF2, if every adsorbate crowds every other": "none", "what the precursor's own deposition leaves of each window if its carbon can also become graphite with no barrier": {"r²SCAN+rVV10": "75 °C"}, "self-limited growth, without the window's other conditions": {"rev-vdW-DF2": "225 to 400 °C", "r²SCAN+rVV10": "75 and 250 to 400 °C", "optB88-vdW": "225 to 400 °C", "RPBE": "200 to 325 °C"}}}